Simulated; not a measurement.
{"formula": "ZrPd14In", "space_group": "P4/mmm", "property": "Bader charges", "method": {"name": "r²SCAN, with Bader's analysis of the density", "program": "our DFT code", "known_error": "In our tests on over 100 crystals, our DFT code's and VASP's mean charges of an element differed by 0.01 e in the median, and by about 0.3 e at most, in perchlorates, where our DFT code's match a calculation with all the electrons."}, "notes": ["Sites are numbered by element in the order of the structure's list, and are given only where an element's atoms differ by 0.05 e or more.", "A Bader charge is not an oxidation state: in a salt it's usually smaller, and in an alloy it also counts how the atoms share the space.", "Our own script averages the atoms' charges, and gives any maximum of the density on a bond between two like atoms of a non-metal or metalloid to those atoms.", "Electrons between the atoms, as in an electride, count as an atom's unless the density has a maximum there."], "structure": {"cell": {"a": 5.621, "c": 7.838}, "sites": [["Zr", "1a", 0, 0, 0], ["Pd", "1b", 0, 0, 0.5], ["Pd", "1d", 0.5, 0.5, 0.5], ["Pd", "2e", 0, 0.5, 0.5], ["Pd", "2f", 0, 0.5, 0], ["Pd", "8r", 0.2483, 0.2483, 0.2506], ["In", "1c", 0.5, 0.5, 0]], "relaxed_in": "r²SCAN", "starting_structure": "a calculated one from the Alexandria database"}, "values": {"mean_charges_e": {"Zr": 1.84, "Pd": -0.19, "In": 0.88}, "charges_of_unlike_sites_e": {"Pd1": -0.01, "Pd2": -0.06, "Pd3": -0.06, "Pd4": -0.37, "Pd5": -0.23}, "mean_basin_volumes_Å3": {"Zr": 12.1, "Pd": 15.8, "In": 14.1}}, "ground_state": {"method": "r²SCAN", "program": "our DFT code", "energy_above_hull_meV_per_atom": 30, "magnetic_order": "none"}, "run_times": {"this_property": ["Our DFT code, r²SCAN single point with Bader charges (16 atoms, 864 k-points): 27 s on 16 vCPUs (AMD EPYC)."]}}